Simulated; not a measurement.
{"formula": "Sc12Ni5Ga", "space_group": "Immm", "property": "Bader charges", "method": {"name": "r²SCAN, with Bader's analysis of the density", "program": "our DFT code", "known_error": "In our tests on over 100 crystals, our DFT code's and VASP's mean charges of an element differed by 0.01 e in the median, and by about 0.3 e at most, in perchlorates, where our DFT code's match a calculation with all the electrons."}, "notes": ["Sites are numbered by element in the order of the structure's list, and are given only where an element's atoms differ by 0.05 e or more.", "A Bader charge is not an oxidation state: in a salt it's usually smaller, and in an alloy it also counts how the atoms share the space.", "Our own script averages the atoms' charges, and gives any maximum of the density on a bond between two like atoms of a non-metal or metalloid to those atoms.", "Electrons between the atoms, as in an electride, count as an atom's unless the density has a maximum there."], "values": {"mean_charges_e": {"Sc": 1.13, "Ni": -2.19, "Ga": -2.59}, "charges_of_unlike_sites_e": {"Sc1": 0.86, "Sc2": 1.24, "Sc3": 1.29, "Ni1": -2.51, "Ni2": -2.1, "Ni3": -2.12}, "mean_basin_volumes_Å3": {"Sc": 15.0, "Ni": 25.9, "Ga": 37.0}}, "structure": {"cell": {"a": 8.677, "b": 8.763, "c": 9.108}, "sites": [["Sc", "8l", 0, 0.1943, 0.2266], ["Sc", "8m", 0.2975, 0, 0.3258], ["Sc", "8n", 0.2832, 0.1821, 0], ["Ni", "2a", 0, 0, 0], ["Ni", "4g", 0, 0.354, 0], ["Ni", "4j", 0.5, 0, 0.1277], ["Ga", "2c", 0.5, 0.5, 0]], "relaxed_in": "r²SCAN", "starting_structure": "a calculated one from the Alexandria database"}, "ground_state": {"method": "r²SCAN", "program": "our DFT code", "energy_above_hull_meV_per_atom": 3, "magnetic_order": "none"}, "run_times": {"this_property": ["Our DFT code, r²SCAN single point with Bader charges (18 atoms, 256 k-points): 27 s on 16 vCPUs (AMD EPYC)."]}}